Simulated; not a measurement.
{"formula": "NaLaFeWO6", "space_group": "P2_1", "property": "Bader charges", "method": {"name": "r²SCAN+U (U = 2.5 eV on Fe and 3 eV on W), with Bader's analysis of the density", "program": "our DFT code", "known_error": "In our tests on over 100 crystals, our DFT code's and VASP's mean charges of an element differed by 0.01 e in the median, and by about 0.3 e at most, in perchlorates, where our DFT code's match a calculation with all the electrons."}, "notes": ["Sites are numbered by element in the order of the structure's list, and are given only where an element's atoms differ by 0.05 e or more.", "A Bader charge is not an oxidation state: in a salt it's usually smaller, and in an alloy it also counts how the atoms share the space.", "Our own script averages the atoms' charges, and gives any maximum of the density on a bond between two like atoms of a non-metal or metalloid to those atoms.", "The values leave out spin–orbit coupling.", "The remaining notes are on the crystal's structure and ground state.", "In our tests on oxides, the gap in r²SCAN with a U missed measured ones by 0.5 eV on average, and was about as often too wide as too narrow.", "With spin–orbit coupling a gap in r²SCAN+U is usually too narrow, so it needn't be nearer the real one than the gap without.", "r²SCAN+U can choose the wrong magnetic order, or give one to a crystal that really has none."], "caution": "The crystal's structure or ground state is in some doubt; see the notes after the results.", "values": {"mean_charges_e": {"Na": 0.9, "La": 2.17, "Fe": 1.52, "W": 3.15, "O": -1.29}, "charges_of_unlike_sites_e": {"O1": -1.26, "O2": -1.27, "O3": -1.36, "O4": -1.22, "O5": -1.31, "O6": -1.31}, "mean_basin_volumes_Å3": {"Na": 8.5, "La": 17.2, "Fe": 9.3, "W": 8.6, "O": 13.2}}, "structure": {"cell": {"a": 5.594, "b": 5.629, "c": 7.818, "beta": 90.08}, "sites": [["Na", "2a", 0.2411, 0, 0.4997], ["La", "2a", 0.2555, 0.9378, -0.0006], ["Fe", "2a", 0.2506, 0.47, 0.2545], ["W", "2a", 0.2489, 0.4728, 0.7312], ["O", "2a", 0.0198, 0.777, 0.2804], ["O", "2a", 0.0629, 0.7508, 0.718], ["O", "2a", 0.1717, 0.4879, 0.9963], ["O", "2a", 0.3349, 0.4523, 0.507], ["O", "2a", 0.4556, 0.2117, 0.8018], ["O", "2a", 0.485, 0.1786, 0.1981]], "relaxed_in": "r²SCAN+U (U = 2.5 eV on Fe and 3 eV on W)", "starting_structure": "a calculated one from the Materials Project"}, "ground_state": {"method": "r²SCAN+U", "program": "our DFT code", "energy_above_hull_meV_per_atom": 0, "magnetic_order": "antiferromagnetic"}, "notes_on_the_results": {"notes": ["The remaining notes are on the crystal's structure and ground state.", "The lowest calculated mixture of competing phases rests on the fitted energy of Fe, with which that metal's compounds are usually off by 0.1 eV for each of its atoms, and seldom by over 0.3. Alloys and other metal-rich compounds of Fe are left out in r²SCAN+U, and one of them might lower the mixture.", "The ground state's band edges weren't searched for again with spin–orbit coupling, so its gap with that may be too wide."]}, "run_times": {"this_property": ["Our DFT code, r²SCAN+U single point with Bader charges (40 atoms, 80 k-points, spin-polarised): 1.7 min on 16 vCPUs (AMD EPYC)."]}}